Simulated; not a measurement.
{"series": "Capture at the (0/-1) level of N_Si in silicon, alone and with a neighbouring defect", "what_changes": "the neighbour", "about": "These values are gathered from the members' own records, and the series may have further members that aren't given here. A pair of members is compared in the methods that have both. The methods disagree on it if two put it in opposite orders, each by more than any stated margin, and it's otherwise too close to tell if one is within that margin. Signs are counted likewise. A percentage is null where the mean size is within the margin. Agreement between methods doesn't show that they're right.", "quantities": [{"quantity": "the level above the valence band, in eV", "methods_and_checks": ["DFT, in supercells of 120 to 224 sites, with the screened hybrid HSE06, r²SCAN with 1/ε∞ of exact exchange (DD-r²SCAN), the middle-range hybrid HISS and plain r²SCAN. Each has its own band edges and its own curves, along the line between the two charges' minima. A small v is a vacancy. HSE06's levels passed their lab check, missing 55 measured ones, mostly in Si, Ge and GaN, by 0.13 eV on average (10% of the gap), while HISS's and r²SCAN's failed it. HSE06's differences within a host missed by 0.14 eV, nearly their own mean size, its only three in oxides were about 0.4 eV too shallow, and no gate oxide or silicon nitride was checked."], "members": [{"member": "N_Si", "DD-r²SCAN": 0.93, "HISS": 1.23}, {"member": "N_Si–v_Si", "note": "Its own record has further notes.", "DD-r²SCAN": 0.81, "HISS": 1.15, "r²SCAN": 0.57}, {"member": "B_Si–N_Si", "DD-r²SCAN": 0.88, "HISS": 1.21}, {"member": "C_Si–N_Si", "DD-r²SCAN": 0.58, "HISS": 0.83}, {"member": "N_Si–C_i"}, {"member": "N_Si–O_i", "DD-r²SCAN": 0.97, "HISS": 1.27}, {"member": "Al_Si–N_Si", "note": "Its own record has further notes.", "DD-r²SCAN": 0.93, "HISS": 1.18}, {"member": "N_Si–Ni_i"}, {"member": "N_Si–Zn_Si", "note": "Its own record has further notes."}, {"member": "Ge_Si–N_Si", "DD-r²SCAN": 0.87, "HISS": 1.16}, {"member": "N_Si–Sn_Si", "DD-r²SCAN": 0.95, "HISS": 1.22}, {"member": "Au_Si–N_Si", "note": "Its own record has further notes.", "HISS": 0.92, "r²SCAN": 0.54}]}, {"quantity": "the mean of the two charges' relaxation energies, in eV", "methods_and_checks": ["DFT, in supercells of 120 to 224 sites, with the screened hybrid HSE06, r²SCAN with 1/ε∞ of exact exchange (DD-r²SCAN), the middle-range hybrid HISS and plain r²SCAN. Each has its own band edges and its own curves, along the line between the two charges' minima. A small v is a vacancy. These missed their lab check: 20 in HSE06, mostly in GaN, were too large by 0.17 eV on average (53% of their mean), as an offset and not a factor, though changes within a host were good to 28%."], "members": [{"member": "N_Si"}, {"member": "N_Si–v_Si", "note": "Its own record has further notes."}, {"member": "B_Si–N_Si", "DD-r²SCAN": 0.07, "HISS": 0.09, "r²SCAN": 0.06}, {"member": "C_Si–N_Si", "DD-r²SCAN": 0.11, "r²SCAN": 0.08}, {"member": "N_Si–C_i"}, {"member": "N_Si–O_i", "DD-r²SCAN": 0.22, "HISS": 0.26}, {"member": "Al_Si–N_Si", "note": "Its own record has further notes.", "DD-r²SCAN": 0.45, "HISS": 0.57}, {"member": "N_Si–Ni_i"}, {"member": "N_Si–Zn_Si", "note": "Its own record has further notes. HSE06's and DD-r²SCAN's rest on an extended curve."}, {"member": "Ge_Si–N_Si", "r²SCAN": 0.22}, {"member": "N_Si–Sn_Si", "DD-r²SCAN": 0.21}, {"member": "Au_Si–N_Si", "note": "Its own record has further notes. r²SCAN's rests on an extended curve.", "HISS": 0.18}]}, {"quantity": "the classical barrier to capturing an electron, in eV, where the level is in the gap and the curves give one under 2.5", "methods_and_checks": ["DFT, in supercells of 120 to 224 sites, with the screened hybrid HSE06, r²SCAN with 1/ε∞ of exact exchange (DD-r²SCAN), the middle-range hybrid HISS and plain r²SCAN. Each has its own band edges and its own curves, along the line between the two charges' minima. A small v is a vacancy. These missed their lab check: half of 16 in HSE06 were 0.12 to 2.3 eV where the measured activation energy is under 0.09, so a high one doesn't show that the real capture is slow."], "members": [{"member": "N_Si", "HISS": 0.0}, {"member": "N_Si–v_Si", "note": "Its own record has further notes.", "r²SCAN": 0.0}, {"member": "B_Si–N_Si", "HISS": 0.07, "r²SCAN": 0.03}, {"member": "C_Si–N_Si"}, {"member": "N_Si–C_i", "DD-r²SCAN": 0.0}, {"member": "N_Si–O_i", "DD-r²SCAN": 0.0, "r²SCAN": 0.02}, {"member": "Al_Si–N_Si", "note": "Its own record has further notes. DD-r²SCAN's rests on an extended curve.", "DD-r²SCAN": 0.09}, {"member": "N_Si–Ni_i", "note": "DD-r²SCAN's and r²SCAN's rest on an extended curve."}, {"member": "N_Si–Zn_Si", "note": "Its own record has further notes. HSE06's is over 2.5."}, {"member": "Ge_Si–N_Si", "HISS": 0.0, "r²SCAN": 0.0}, {"member": "N_Si–Sn_Si", "HISS": 0.0, "r²SCAN": 0.02}, {"member": "Au_Si–N_Si", "note": "Its own record has further notes. HSE06's, DD-r²SCAN's, HISS's and r²SCAN's rest on an extended curve.", "r²SCAN": 0.02}]}, {"quantity": "the classical barrier to capturing a hole, in eV, where the level is in the gap and the curves give one under 2.5", "methods_and_checks": ["DFT, in supercells of 120 to 224 sites, with the screened hybrid HSE06, r²SCAN with 1/ε∞ of exact exchange (DD-r²SCAN), the middle-range hybrid HISS and plain r²SCAN. Each has its own band edges and its own curves, along the line between the two charges' minima. A small v is a vacancy. These missed their lab check: half of 16 in HSE06 were 0.12 to 2.3 eV where the measured activation energy is under 0.09, so a high one doesn't show that the real capture is slow."], "members": [{"member": "N_Si", "note": "HSE06's, DD-r²SCAN's, HISS's and r²SCAN's rest on an extended curve."}, {"member": "N_Si–v_Si", "note": "Its own record has further notes. HSE06's is not found, as the level stops moving. In HSE06 the carrier moves to other atoms on the way to the valence band, and the curves follow it."}, {"member": "B_Si–N_Si", "note": "HSE06's, DD-r²SCAN's, HISS's and r²SCAN's rest on an extended curve."}, {"member": "C_Si–N_Si", "note": "HSE06's, DD-r²SCAN's, HISS's and r²SCAN's rest on an extended curve."}, {"member": "N_Si–C_i", "note": "HSE06's is not found, as too few points count."}, {"member": "N_Si–O_i", "note": "HSE06's, DD-r²SCAN's, HISS's and r²SCAN's rest on an extended curve."}, {"member": "Al_Si–N_Si", "note": "Its own record has further notes. HSE06's is not found, as the level stops moving."}, {"member": "N_Si–Ni_i", "note": "HSE06's, DD-r²SCAN's, HISS's and r²SCAN's rest on an extended curve."}, {"member": "N_Si–Zn_Si", "note": "Its own record has further notes. HSE06's and DD-r²SCAN's rest on an extended curve.", "DD-r²SCAN": 0.07}, {"member": "Ge_Si–N_Si", "note": "HSE06's, DD-r²SCAN's, HISS's and r²SCAN's rest on an extended curve."}, {"member": "N_Si–Sn_Si", "note": "HSE06's, DD-r²SCAN's, HISS's and r²SCAN's rest on an extended curve."}, {"member": "Au_Si–N_Si", "note": "Its own record has further notes. HSE06's, DD-r²SCAN's, HISS's and r²SCAN's rest on an extended curve."}]}]}